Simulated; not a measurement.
{"formula": "Cs2TlBr3", "space_group": "C2/m", "property": "electric field gradients and quadrupole couplings", "method": {"name": "r²SCAN+rVV10", "program": "dft", "known_error": "In our tests on 74 crystals, 83 quadrupole couplings of various elements lay typically 10% from the measured ones, and within 25% four times in five, though small ones can be far off."}, "notes": ["The gradients are for atoms at rest. Vzz is the tensor's principal value of largest size. A coupling is the size of eQVzz/h, for the isotope's tabulated quadrupole moment Q (Stone, IAEA, INDC(NDS)-0833, 2021). A site's number counts its element's sites in the structure's order.", "Spin–orbit coupling is left out, which can move the gradients at and beside Tl. In our tests it moved some heavy elements' by next to nothing, and Bi's in Bi₂Se₃ by over half.", "We haven't compared a gradient at Tl with measurement, so the known error doesn't cover it.", "The remaining notes are on the crystal's structure and ground state.", "Without spin–orbit coupling, the gap in r²SCAN+rVV10 of a halide of Tl or Pb is typically about 10% too narrow.", "With spin–orbit coupling a gap in r²SCAN+rVV10 is usually too narrow, so it needn't be nearer the real one than the gap without."], "structure": {"cell": {"a": 8.583, "b": 14.857, "c": 8.58, "beta": 109.53}, "sites": [["Cs", "2a", 0, 0, 0], ["Cs", "2d", 0, 0.5, 0.5], ["Cs", "4g", 0, 0.3382, 0], ["Tl", "4h", 0, 0.1682, 0.5], ["Br", "4i", 0.2273, 0, 0.7292], ["Br", "8j", 0.247, 0.1742, 0.2646]], "relaxed_in": "r²SCAN+rVV10", "starting_structure": "a calculated one from the Alexandria database"}, "values": {"sites": {"Cs1": {"Vzz_1e21_V_per_m2": -4.38, "asymmetry": 0.6, "isotope": "133Cs", "quadrupole_coupling_size_MHz": 0.363, "highest_NQR_line_MHz": 0.075}, "Cs2": {"Vzz_1e21_V_per_m2": 4.31, "asymmetry": 0.16, "isotope": "133Cs", "quadrupole_coupling_size_MHz": 0.357, "highest_NQR_line_MHz": 0.076}, "Cs3": {"Vzz_1e21_V_per_m2": -3.11, "asymmetry": 0.14, "isotope": "133Cs", "quadrupole_coupling_size_MHz": 0.258, "highest_NQR_line_MHz": 0.055}, "Tl": {"Vzz_1e21_V_per_m2": 1.18, "asymmetry": 0.39}, "Br1": {"Vzz_1e21_V_per_m2": -3.94, "asymmetry": 0.06, "Vzz_axis": "towards a neighbouring Cs", "isotope": "79Br", "quadrupole_coupling_size_MHz": 29.4, "highest_NQR_line_MHz": 14.7}, "Br2": {"Vzz_1e21_V_per_m2": -3.83, "asymmetry": 0.02, "Vzz_axis": "towards a neighbouring Cs", "isotope": "79Br", "quadrupole_coupling_size_MHz": 28.6, "highest_NQR_line_MHz": 14.3}}}, "ground_state": {"method": "r²SCAN+rVV10", "program": "dft", "energy_above_hull_meV_per_atom": 49, "magnetic_order": "none"}, "notes_on_the_results": {"notes": ["By Löwdin's projections, Br1's p orbital along the axis of Vzz holds 1.82 electrons, and the two across it 1.80 each on average; Br2's p orbital along the axis of Vzz holds 1.82 electrons, and the two across it 1.80 each on average. These counts move charge from anions to cations, so they compare only between sites with like neighbours, and to about 0.03 electron. In our tests an imbalance of under 0.2 electron followed the gradient poorly."]}, "run_times": {"this_property": ["r²SCAN+rVV10 single point with electric field gradients (12 atoms, 84 k-points): 12 s on 16 vCPUs (Intel Xeon).", "r²SCAN+rVV10 single point (12 atoms, 84 k-points): 19 s on 16 vCPUs (Intel Xeon).", "Together these used 8.3 vCPU-minutes."]}}